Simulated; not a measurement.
{"formula": "NaAu2", "space_group": "Fd-3m", "property": "surface energy and work function", "of": {"face": "(1 0 0)", "terminations": ["Na, with 2 Au at 0.98 Å beneath it as cut", "2 Au, with Na at 0.98 Å beneath it as cut"]}, "method": {"name": "r²SCAN on a slab", "program": "dft", "known_error": "In our r²SCAN tests, work functions were 0.2 eV too low on average and up to 0.7 (37 faces of 16 crystals), and five elements' mean surface energies within 21% of measurement; compounds' are untested."}, "notes": ["The surface stress is rough: in our test on one face of a metal, it went from 0.8 to 1.9 N/m with the mesh and the thickness.", "The cut breaks 32.5 Na–Au (3.25 Å), 13.0 Au–Au (2.77 Å) and 6.5 Na–Na (3.40 Å) bonds per nm², for the two new faces together.", "The slab's two sides differ, so its energy and stress are their means, and any pair of numbers is in the order of the terminations.", "The slab is bare and stoichiometric. A learned potential (PET-OMat) chose its cut and starting positions, from which r²SCAN relaxed it, with its middle held. A reconstruction may have been missed, and no other thickness was tried.", "The values leave out spin–orbit coupling."], "caution": "The crystal's structure or ground state is in some doubt; see the notes after the results.", "values": {"mean_surface_energy_J_per_m2": 0.78, "work_function_eV": [3.04, 4.34], "mean_tensile_surface_stress_averaged_over_directions_N_per_m": 0.7, "outer_atoms_move_out_from_slab_middle_A": [{"Na": -0.12}, {"Au": -0.13}]}, "structure": {"origin_choice": 2, "cell": {"a": 7.846}, "sites": [["Na", "8a", 0.125, 0.125, 0.125], ["Au", "16d", 0.5, 0.5, 0.5]], "relaxed_in": "r²SCAN", "starting_structure": "a measured one from the Crystallography Open Database", "slab": {"atoms": 24, "thickness_A": 15.7, "surface_cell": {"a": 5.55, "b": 5.55, "gamma": 90.0}}}, "ground_state": {"method": "r²SCAN", "program": "dft", "energy_above_hull_meV_per_atom": 0, "magnetic_order": "none"}, "notes_on_the_results": {"notes": ["Another cut of this face gives 0.76 J/m².", "Another cut of this face gives 0.77 J/m².", "The remaining notes are on the crystal's structure and ground state.", "Learned potentials relaxed some other structures of this formula and put them higher, and DFT didn't calculate them, so one may still be lower."]}, "run_times": {"this_property": ["The learned potential PET-OMat, first guess at the structure, which DFT may not use (6 atoms): 7 s on 4 vCPUs (Intel Xeon).", "The learned potential PET-OMat, screening and relaxations of candidate slabs, 3 runs (at most 112 atoms): from 35 s (1 face) to 1.8 min (7 faces) on 16 vCPUs, summing to 3.0 min.", "r²SCAN relaxation in a fixed cell, 7 runs (cell with vacuum, 4 steps): from 18 s (24 atoms, 49 k-points) to 90 s (36 atoms, 28 k-points) on 16 vCPUs, summing to 6.0 min.", "r²SCAN single point, 10 runs: from 8 s (18 atoms, 100 k-points, cell with vacuum) to 2.7 min (48 atoms, 49 k-points, cell with vacuum) on 16 vCPUs, summing to 12 min.", "r²SCAN single point, 3 runs (6 atoms): from 59 s (1,500 k-points) to 1.8 min (1,680 k-points) on 4 vCPUs (Intel Xeon), summing to 3.9 min.", "Together these used 5.9 vCPU-hours.", "These runs were for 7 cuts of its faces together."]}}